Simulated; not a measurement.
{"formula": "SrEuNb4O12", "space_group": "Amm2", "property": "band gap", "method": {"name": "HSE06, without phonons or spin–orbit coupling", "program": "our DFT code", "known_error": "In our tests on three rock-salt chalcogenides of divalent europium, HSE06's gap was 1 to 1.5 eV narrower than the measured one, and we have no test on its other compounds."}, "notes": ["Whether the gap is direct is left open, since the calculated cell is nearly 4 copies of a smaller one, whose bands it folds together.", "With divalent europium this gap depends on the code: VASP's is usually about 0.3 eV narrower than our DFT code's.", "HSE06 with spin–orbit coupling isn't set up here for magnets.", "The remaining notes are on the crystal's structure and ground state.", "r²SCAN can make the volume of a compound of divalent Eu 5% too small.", "r²SCAN can choose the wrong magnetic order in a metal."], "caution": "The crystal's structure or ground state is in some doubt; see the notes after the results.", "values": {"band_gap_eV": 0.37, "gap_type": null, "least_direct_gap_eV": null, "band_gap_with_spin_orbit_eV": null}, "structure": {"cell": {"a": 7.797, "b": 7.848, "c": 8.029}, "sites": [["Sr", "2a", 0, 0, 0.0003], ["Eu", "2b", 0.5, 0, 0.504], ["Nb", "8f", 0.2504, 0.25, 0.7569], ["O", "4c", 0.2163, 0, 0.7479], ["O", "4c", 0.2884, 0, 0.2499], ["O", "4d", 0, 0.2161, 0.2352], ["O", "4e", 0.5, 0.2119, 0.7316], ["O", "8f", 0.2529, 0.249, 0.492]], "relaxed_in": "r²SCAN", "starting_structure": "a calculated one from the Materials Project"}, "ground_state": {"method": "r²SCAN", "program": "our DFT code", "energy_above_hull_meV_per_atom": 77, "band_gap_eV": 0.0, "magnetic_order": "ferromagnetic", "kind_of_order_is_decided_in_this_method": false}, "notes_on_the_results": {"notes": ["The remaining notes are on the crystal's structure and ground state.", "The magnetic order is undecided, since the lowest states are too close to rank with confidence.", "r²SCAN puts europium's filled 4f states too high, which often closes a gap, and then makes its magnetic order unreliable. In that functional the crystal's electrons nearly fill whole bands, so the real one may well be a semiconductor."]}, "run_times": {"this_property": ["Our DFT code, HSE06 single point with band energies, 3 runs (18 atoms, 64 k-points, spin-polarised): from 41 s (bands at 1 k-point) to 68 s (bands at 4 k-points) on 16 vCPUs (AMD EPYC), summing to 2.6 min.", "Our DFT code, PBEsol+U single point (18 atoms, 16 k-points, spin-polarised): 8 s on 4 vCPUs (AMD EPYC).", "Our DFT code, HSE06 single point (18 atoms, 64 k-points, spin-polarised): 41 s on 16 vCPUs (AMD EPYC).", "Together these used 53 vCPU-minutes."]}}